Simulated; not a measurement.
{"formula": "Hg2IBr3", "space_group": "Pmm2", "property": "refractive index and optical absorption", "method": {"name": "r²SCAN+rVV10 by independent particles, moved to HSE06's gap, without excitons, local fields, phonons or spin–orbit coupling", "program": "dft", "known_error": "In our tests on 54 crystals with direct gaps over 1.2 eV, it missed the refractive index measured below the gap by 3% on average, while Abbe numbers were about a quarter too high, and absorption near the edge was often only half the measured."}, "notes": ["Local fields would lower the index and the absorption most for light polarised perpendicular to its layers. In our tests on four layered semiconductors, that index less the one within the layers was 0.2 to 0.6 too high, so a large birefringence may be half the real one, and a small one many times too small or of the wrong sign. If p, d or f levels of Hg and I form a band edge, spin–orbit coupling mixes them, which can brighten a weak or forbidden transition, though not one that parity forbids, and can shrink the spread between polarisations.", "The onsets share the error of HSE06's gap. In our tests on 150 semiconductors to which it gave 1 to 4 eV, HSE06 missed the measured gap by 0.3 eV on average, and was up to about 1 eV too narrow in ionic ones.", "The remaining notes are on the crystal's structure and ground state.", "The gap of a halide in r²SCAN+rVV10 is typically 25 to 35% too narrow, by our tests.", "With spin–orbit coupling a gap in r²SCAN+rVV10 is usually too narrow, so it needn't be nearer the real one than the gap without."], "caution": "Some of these results are doubtful; see the notes after them.", "structure": {"cell": {"a": 4.221, "b": 4.306, "c": 11.322}, "sites": [["Hg", "1a", 0, 0, 0], ["Hg", "1d", 0.5, 0.5, 0.4812], ["I", "1b", 0, 0.5, 0.8428], ["Br", "1b", 0, 0.5, 0.3411], ["Br", "1c", 0.5, 0, 0.1436], ["Br", "1c", 0.5, 0, 0.6192]], "relaxed_in": "r²SCAN+rVV10", "starting_structure": "a calculated one from the Open Quantum Materials Database"}, "values": {"refractive_index_at_long_wavelengths": 2.2, "electronic_permittivity": 4.83, "refractive_index_at_589_nm": 2.43, "refractive_index_at_589_nm_by_polarisation": {"along a": 2.36, "along b": 2.53, "along c": 2.4}, "birefringence_at_long_wavelengths": 0.086, "birefringence_at_589_nm": 0.164, "abbe_number": null, "onset_of_direct_absorption_at_1_per_μm_eV": 2.14, "onset_above_band_gap_eV": 0.18, "onset_of_direct_absorption_at_10_per_μm_eV": 3.09, "direct_absorption_at_589_nm_per_μm": 0.86, "efficiency_of_an_ideal_solar_cell_0.5_μm_thick_by_direct_absorption_percent": 19.5}, "ground_state": {"method": "r²SCAN+rVV10", "program": "dft", "energy_above_hull_meV_per_atom": 38, "magnetic_order": "none"}, "notes_on_the_results": {"notes": ["Every transition is moved up by 0.67 eV, which makes the least direct gap 1.96 eV, as in HSE06. That is also its band gap.", "The transition across r²SCAN+rVV10's least direct gap, at Γ, is weak: its Kane energy 2|p|²/m is 0.93 eV, as a mean over polarisations (2.8 along a, 0.00 along b and 0.00 along c). The first transition at that point whose mean Kane energy is 1 eV or more lies 0.20 eV higher.", "Some polarisation reaches 1 per μm at 1.98 eV, and at 2.55 eV all of them do, a spread of 0.57 eV. By axis, it is first reached at 1.98 eV along a, 2.16 eV along b and 2.55 eV along c.", "Up to 9 eV, the mean ε₂, smoothed by 0.1 eV, has peaks of 5.8 at 4.1 eV, 5.9 at 8.0 eV and 5.4 at 8.6 eV.", "Light of 589 nm lies above the direct gap, so the index there is the real part of a complex one, which we haven't tested and which can change fast with the wavelength. The mean index rises by 0.1332 from 656 to 486 nm, for an Abbe number of 10.7, which doesn't count, since the crystal absorbs at or near those wavelengths.", "Sunlight (AM1.5G) offers 15.6 mA/cm² above the band gap of 1.96 eV, of which a film 500 nm thick on a mirror, with no reflection at its front, absorbs 12.8. With only the radiative loss of a perfect absorber with that gap, a film's efficiency would be 19.5%.", "Spin–orbit coupling, which is left out, narrows the least direct gap by 0.21 eV, and may move the onsets by as much. The absorption at 589 nm could then be much stronger.", "The remaining notes are on the crystal's structure and ground state.", "Another structure of this formula, one from Alexandria in space group C2/m, lies 33 meV per atom below the crystal."]}, "run_times": {"this_property": ["HSE06 single point with band energies (6 atoms, 96 k-points, bands at 2 k-points): 16 s on 16 vCPUs (Intel Xeon).", "r²SCAN+rVV10 single point with independent-particle optics (6 atoms, 80 k-points, 40-point k-mesh for the optics, 75 bands, k·p interpolation between the k-points): 38 s on 4 vCPUs (Intel Xeon).", "r²SCAN+rVV10 single point with independent-particle optics (6 atoms, 80 k-points, 1 k-point for the optics, 11 empty bands): 21 s on 4 vCPUs (Intel Xeon).", "Together these used 8.2 vCPU-minutes."]}}